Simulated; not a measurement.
{"material": "amorphous SiO₂/largely crystalline HfO₂ with an oxide layer of 75% Th and 25% B", "family": "dipole layers between amorphous silica and largely crystalline hafnia", "design": {"dopant": "B", "codopant": "Th", "share": 75}, "added_cations_1e14_per_cm2": {"B": 1.81, "Th": 5.44}, "method": "Learned potentials made this structure. NEP89 quenched the two films, and PET-MAD relaxed them, and then, with every mass set to 25 u, melted the middle of the stack at 5000 K, held it at 3200 K for 4.5 ps, cooled it to 1400 K in 9 ps and then to 100 K, and relaxed it. r²SCAN at 500 eV (PAW, Γ point, dipole correction) then relaxed it for up to 12 steps, towards 0.12 eV/Å. Atoms tagged 0 stayed where the potentials put them, and those tagged 2 moved as one body. The undoped stacks' and crystalline oxides' values were calculated beforehand in the DFT code, with the same PAW files. A threshold shift is the vacuum step of a blank, which is the same stack with a layer of HfO₂, less this stack's.", "check_against_measurements": "This method missed its check: for six elements, differences between mean shifts were 0.32 V off, where 0.25 was allowed and predicting no change gives 0.44. That supports a large change's direction, and not its size. The other quantities are unchecked. No measured shift was compared for B. No measured shift was compared for Th.", "limits": "There is no silicon channel, gate metal or fixed charge, and the layer was put at the interface by hand. The potentials have no explicit long-range electrostatics. PET-MAD's energies favour large dipoles more than r²SCAN's do, so it probably exaggerates differences between layers. The slab's free faces can set its gap. The melt's height is fixed by an assumed volume for each oxide, which the added thickness mostly repeats.", "note": "This is one small glass. Its step scatters from glass to glass by 0.6 to 1.2 V, depending on the layer, so only the mean of many is a prediction. A state's shares are as the DFT code divides it among the atoms, and another division would give other shares.", "zero_of_the_shifts": "The blank only adds HfO₂ to HfO₂, which should shift nothing, yet its vacuum step lies 0.26 ± 0.05 V from that of the stack with no layer, for an unknown cause. So the zero of these shifts is unsure by about that much, and those from the blank were mostly more negative than the measured ones.", "threshold_shift_of_all_cells_V": {"mean": -0.376, "standard_error": 0.064, "cells": 128, "mean_from_the_stack_with_no_layer": -0.111}, "r2SCAN": {"vacuum_step_hafnia_less_silica_eV": -0.926, "slab_gap_eV": 4.347, "highest_filled_state_shares": {"Si": 0.0, "O": 0.94, "Hf": 0.04, "Th": 0.02, "B": 0.0}, "lowest_empty_state_shares": {"Si": 0.03, "O": 0.45, "Hf": 0.04, "Th": 0.46, "B": 0.01}, "threshold_shift_V": -0.447, "largest_force_left_eV_per_angstrom": 0.321, "dopants": {"B": {"effective_coordination_number": 2.94, "oxygen_bond_angstrom": 1.376, "share_of_its_oxygens_on_Si": 0.0, "share_of_its_oxygens_on_Hf": 0.67}, "Th": {"effective_coordination_number": 6.07, "oxygen_bond_angstrom": 2.367, "share_of_its_oxygens_on_Si": 0.41, "share_of_its_oxygens_on_Hf": 0.52}}, "Si_O_Si_bridges": 43, "oxygens_on_one_Si": 10, "O_O_bonds": 0}, "structure_from_the_learned_potentials": {"cell_angstrom": [10.5, 10.5, 29.0], "elements": "Si Si Si O Si O Si O O O O Si Si Si Si O O Si O Si Si O O Si O Si O O Si O O Si O Si O Si Si O Si Si Si O O O O O O O O Si O O O O Si O O O O O O O O O O O O O O O O O O Hf Hf O O O O O O O O O Hf O O O O O O O O Hf O O O Hf O Hf O O Hf O Hf Hf Hf O O O Hf O O Hf Hf O O Hf O O Hf Hf O O O Hf Hf O O Hf Hf O Hf O O O O Hf Hf O O Hf O O O Th Th O O B O Th Th O O O O O O O Th O B O Th O O", "tags": "10111100011101110101110110100110100001000111000001010100100100000101011121111211211122212221211122121122112222222211222211212111121121211212122111111111111111111111111", "positions_angstrom": [[3.215, 5.6, 11.044], [4.583, 10.281, 5.979], [7.3, 7.349, 10.666], [0.389, 0.306, 11.1], [0.998, 8.101, 14.475], [8.423, 4.106, 9.912], [7.96, 3.932, 8.365], [3.571, 0.845, 5.221], [2.392, 4.998, 7.483], [3.594, 0.15, 14.02], [0.798, 8.88, 9.574], [6.468, 4.716, 12.076], [2.43, 1.911, 5.738], [2.264, 10.46, 13.087], [4.726, 3.027, 10.397], [2.682, 0.545, 9.498], [4.439, 0.126, 7.582], [0.627, 5.489, 12.926], [9.932, 1.533, 7.237], [9.049, 3.926, 11.38], [9.494, 1.083, 11.101], [4.303, 6.327, 11.981], [4.771, 2.489, 8.76], [1.634, 10.09, 10.352], [6.202, 6.901, 9.536], [3.667, 1.329, 8.384], [3.126, 6.33, 9.6], [2.744, 3.464, 5.31], [8.448, 7.494, 6.536], [0.233, 6.912, 13.63], [1.943, 1.554, 12.898], [3.612, 7.319, 6.266], [3.418, 3.956, 10.815], [7.721, 10.218, 5.798], [0.664, 5.128, 5.617], [2.115, 6.365, 8.315], [6.062, 6.389, 8.005], [9.945, 2.609, 11.4], [2.249, 4.91, 5.858], [8.604, 1.15, 8.091], [9.87, 1.815, 5.634], [5.91, 4.103, 10.67], [10.334, 8.418, 15.607], [8.919, 7.459, 10.262], [9.361, 3.34, 5.296], [0.924, 1.578, 5.169], [7.606, 2.42, 7.906], [9.434, 7.773, 7.814], [8.337, 8.736, 5.495], [10.18, 7.683, 9.23], [4.711, 6.505, 7.144], [0.962, 4.329, 14.014], [7.852, 10.403, 7.41], [6.849, 8.798, 11.185], [9.651, 4.77, 6.04], [9.295, 4.494, 7.612], [0.651, 6.393, 9.02], [6.132, 10.405, 5.452], [3.072, 6.178, 5.21], [7.782, 3.732, 12.431], [4.128, 8.732, 5.68], [7.008, 7.414, 7.23], [8.808, 6.131, 5.705], [6.715, 4.896, 7.994], [2.352, 7.602, 7.276], [2.564, 9.679, 11.652], [8.712, 0.802, 5.054], [1.881, 5.702, 11.948], [2.51, 1.845, 7.365], [8.89, 0.868, 9.615], [7.129, 6.192, 11.836], [9.895, 5.15, 11.939], [8.687, 1.698, 23.872], [3.57, 6.774, 19.791], [8.299, 10.378, 19.835], [5.65, 7.379, 16.112], [9.393, 10.25, 18.152], [8.657, 3.449, 21.918], [5.683, 1.552, 14.2], [4.043, 4.702, 15.631], [1.003, 8.684, 23.946], [1.869, 7.511, 18.846], [9.836, 5.348, 20.177], [4.586, 1.803, 20.092], [4.812, 5.186, 22.402], [8.691, 8.69, 23.882], [8.654, 10.437, 21.926], [4.539, 6.632, 18.079], [5.932, 3.439, 22.106], [3.442, 1.69, 23.884], [8.66, 6.948, 21.917], [7.374, 3.282, 19.095], [0.687, 6.942, 22.117], [3.437, 3.502, 19.777], [4.642, 5.131, 20.335], [2.118, 2.523, 15.817], [3.443, 8.681, 23.872], [7.401, 6.939, 23.499], [2.487, 10.232, 19.006], [10.067, 5.194, 22.404], [9.625, 1.588, 20.266], [5.02, 8.948, 17.742], [7.396, 3.444, 23.498], [3.408, 6.92, 21.924], [8.556, 7.162, 19.756], [4.501, 10.278, 19.36], [10.067, 8.689, 22.415], [3.402, 10.443, 21.928], [3.403, 3.43, 21.919], [3.441, 5.177, 23.878], [10.068, 1.692, 22.411], [1.0, 1.692, 23.941], [0.998, 5.192, 23.936], [7.399, 10.441, 23.506], [9.434, 10.308, 16.091], [7.793, 6.171, 18.213], [0.68, 3.442, 22.12], [2.152, 10.437, 23.516], [6.252, 8.687, 23.93], [0.681, 10.439, 22.132], [9.172, 3.407, 19.673], [0.258, 3.724, 15.854], [6.246, 5.19, 23.928], [9.955, 7.438, 18.226], [8.688, 5.198, 23.869], [0.659, 5.734, 18.503], [6.037, 2.273, 18.093], [7.933, 8.854, 16.464], [9.987, 8.846, 20.287], [2.151, 6.934, 23.509], [0.759, 9.204, 18.653], [2.201, 5.129, 19.601], [4.811, 1.691, 22.408], [6.521, 0.511, 19.162], [6.249, 1.697, 23.931], [10.293, 3.812, 18.04], [5.647, 8.775, 13.832], [4.819, 8.685, 22.406], [2.376, 1.264, 17.384], [5.926, 10.44, 22.122], [2.025, 2.448, 18.859], [2.151, 3.438, 23.507], [5.933, 6.936, 22.108], [4.393, 0.918, 17.426], [4.834, 1.806, 11.466], [6.217, 10.47, 12.398], [6.014, 9.908, 15.82], [6.062, 3.603, 16.361], [5.559, 4.513, 13.4], [4.786, 4.118, 16.597], [0.496, 5.692, 16.521], [3.573, 2.552, 13.883], [7.645, 2.582, 14.836], [8.285, 0.738, 12.094], [2.519, 7.58, 14.733], [1.077, 9.593, 13.797], [7.158, 1.313, 16.739], [9.747, 1.895, 15.715], [1.008, 10.352, 16.9], [8.88, 4.476, 15.4], [4.497, 6.679, 14.186], [7.352, 8.635, 19.931], [5.082, 7.61, 17.364], [7.948, 0.153, 14.629], [8.694, 6.711, 16.325], [4.376, 3.683, 17.889], [4.499, 8.547, 20.315]]}, "structure_after_r2SCAN": {"cell_angstrom": [10.5, 10.5, 29.0], "elements": "Si Si Si O Si O Si O O O O Si Si Si Si O O Si O Si Si O O Si O Si O O Si O O Si O Si O Si Si O Si Si Si O O O O O O O O Si O O O O Si O O O O O O O O O O O O O O O O O O Hf Hf O O O O O O O O O Hf O O O O O O O O Hf O O O Hf O Hf O O Hf O Hf Hf Hf O O O Hf O O Hf Hf O O Hf O O Hf Hf O O O Hf Hf O O Hf Hf O Hf O O O O Hf Hf O O Hf O O O Th Th O O B O Th Th O O O O O O O Th O B O Th O O", "tags": "10111100011101110101110110100110100001000111000001010100100100000101011121111211211122212221211122121122112222222211222211212111121121211212122111111111111111111111111", "positions_angstrom": [[3.37, 5.736, 10.966], [4.583, 10.281, 5.979], [7.362, 7.288, 10.634], [0.368, 0.214, 11.127], [1.633, 7.841, 14.56], [8.565, 4.181, 9.886], [7.96, 3.932, 8.365], [3.571, 0.845, 5.221], [2.392, 4.998, 7.483], [4.021, -0.037, 13.513], [0.773, 8.874, 9.493], [6.657, 4.575, 11.9], [2.43, 1.911, 5.738], [2.49, 10.318, 12.976], [4.782, 3.07, 10.333], [2.665, 0.548, 9.489], [4.439, 0.126, 7.582], [1.001, 5.376, 12.892], [9.932, 1.533, 7.237], [9.275, 3.938, 11.313], [9.519, 1.08, 11.081], [4.462, 6.422, 11.906], [4.771, 2.489, 8.76], [1.603, 10.055, 10.3], [6.225, 6.839, 9.546], [3.667, 1.329, 8.384], [3.222, 6.424, 9.51], [2.744, 3.464, 5.31], [8.448, 7.494, 6.536], [0.656, 6.712, 13.826], [2.095, 1.383, 12.993], [3.612, 7.319, 6.266], [3.573, 4.093, 10.737], [7.721, 10.218, 5.798], [0.664, 5.128, 5.617], [2.115, 6.365, 8.315], [6.062, 6.389, 8.005], [10.119, 2.586, 11.259], [2.249, 4.91, 5.858], [8.604, 1.15, 8.091], [9.87, 1.815, 5.634], [6.111, 3.981, 10.495], [11.333, 8.111, 15.939], [8.972, 7.336, 10.254], [9.361, 3.34, 5.296], [0.924, 1.578, 5.169], [7.606, 2.42, 7.906], [9.434, 7.773, 7.814], [8.337, 8.736, 5.495], [10.195, 7.644, 9.212], [4.711, 6.505, 7.144], [1.659, 4.172, 13.772], [7.852, 10.403, 7.41], [6.958, 8.758, 11.082], [9.651, 4.77, 6.04], [9.295, 4.494, 7.612], [0.666, 6.357, 9.021], [6.132, 10.405, 5.452], [3.072, 6.178, 5.21], [7.992, 3.715, 12.338], [4.128, 8.732, 5.68], [7.008, 7.414, 7.23], [8.808, 6.131, 5.705], [6.715, 4.896, 7.994], [2.352, 7.602, 7.276], [2.545, 9.532, 11.528], [8.712, 0.802, 5.054], [1.971, 5.89, 11.733], [2.51, 1.845, 7.365], [8.9, 0.831, 9.605], [7.197, 6.127, 11.825], [10.135, 5.052, 12.07], [9.516, 1.367, 23.607], [4.358, 6.449, 19.514], [9.124, 10.044, 19.558], [6.553, 7.01, 15.892], [10.143, 9.908, 17.839], [9.485, 3.117, 21.653], [6.151, 1.344, 14.041], [4.718, 4.508, 15.51], [1.831, 8.353, 23.68], [2.671, 7.138, 18.49], [10.637, 4.989, 19.94], [5.401, 1.473, 19.822], [5.64, 4.855, 22.137], [9.519, 8.359, 23.616], [9.483, 10.106, 21.661], [5.354, 6.241, 17.812], [6.76, 3.108, 21.84], [4.27, 1.359, 23.619], [9.488, 6.617, 21.651], [8.143, 2.93, 18.875], [1.515, 6.611, 21.851], [4.217, 3.189, 19.566], [5.452, 4.818, 20.072], [2.79, 2.34, 15.694], [4.271, 8.35, 23.607], [8.229, 6.608, 23.233], [3.268, 9.838, 18.656], [10.896, 4.863, 22.138], [10.413, 1.256, 19.997], [5.844, 8.553, 17.518], [8.224, 3.112, 23.233], [4.236, 6.588, 21.659], [9.302, 6.803, 19.545], [5.274, 9.93, 19.098], [10.896, 8.358, 22.15], [4.23, 10.112, 21.662], [4.231, 3.099, 21.653], [4.269, 4.846, 23.613], [10.896, 1.36, 22.145], [1.829, 1.361, 23.675], [1.826, 4.861, 23.671], [8.227, 10.11, 23.241], [10.271, 10.086, 15.803], [8.475, 5.84, 18.03], [1.508, 3.11, 21.854], [2.98, 10.106, 23.25], [7.08, 8.356, 23.665], [1.509, 10.108, 21.867], [9.943, 3.067, 19.434], [0.914, 3.428, 15.659], [7.075, 4.859, 23.662], [10.683, 6.995, 18.058], [9.516, 4.867, 23.604], [1.46, 5.39, 18.283], [6.776, 1.972, 17.873], [8.815, 8.514, 16.09], [10.821, 8.55, 19.972], [2.979, 6.602, 23.244], [1.498, 8.802, 18.182], [2.988, 4.808, 19.421], [5.639, 1.36, 22.143], [7.317, 0.149, 18.846], [7.077, 1.365, 23.666], [11.034, 3.466, 17.776], [6.079, 8.663, 13.78], [5.647, 8.354, 22.14], [3.174, 1.015, 17.248], [6.755, 10.109, 21.856], [2.765, 2.112, 18.764], [2.98, 3.106, 23.242], [6.761, 6.605, 21.842], [5.178, 0.569, 17.18], [4.831, 1.858, 11.409], [6.141, 10.379, 12.272], [6.895, 9.594, 15.716], [6.767, 3.364, 16.129], [5.618, 4.323, 13.092], [5.495, 3.849, 16.395], [1.251, 5.352, 16.308], [3.922, 2.47, 13.722], [8.302, 2.218, 14.533], [8.289, 0.92, 12.099], [3.15, 7.37, 14.61], [1.48, 9.365, 13.903], [7.884, 1.072, 16.484], [10.429, 1.638, 15.444], [1.766, 10.284, 16.646], [9.574, 4.177, 15.118], [5.102, 6.488, 14.076], [8.166, 8.325, 19.713], [5.94, 7.218, 17.134], [8.728, -0.083, 14.454], [9.421, 6.341, 16.143], [5.064, 3.316, 17.654], [5.299, 8.204, 20.054]]}, "run_times": ["melt and quench of 2 cells with the learned potential PET-MAD, 64 runs (167 atoms): 2,367 to 5,486 s each on 4 vCPUs (AMD EPYC, Intel Xeon).", "r²SCAN relaxation, 128 runs (167 atoms): 151 to 1,305 s each on 16 vCPUs (AMD EPYC, Intel Xeon).", "HSE06 single point, 4 runs (167 atoms): 779 to 1,494 s each on 16 vCPUs (AMD EPYC, Intel Xeon)."]}